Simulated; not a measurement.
{"formula": "Tl3Bi(AsO4)2", "space_group": "P-3m1", "property": "spin–orbit splittings at the band edges", "method": {"name": "r²SCAN with spin–orbit coupling", "program": "dft", "known_error": "In our tests on 11 semiconductors with no atom heavier than tellurium, r²SCAN's split-off energies were typically 5% under the measured ones (in Carrier and Wei, arXiv:cond-mat/0403409), while its gaps are usually too narrow, and its spin splittings have had only one test against measurement (Sakano et al., arXiv:1205.3005)."}, "notes": ["The bands, and so the gap, were made self-consistent with spin–orbit coupling, with no atom moved.", "The crystal has an inversion, which with time reversal keeps every level twofold, so no band's spins are split.", "The remaining notes are on the crystal's structure and ground state.", "With spin–orbit coupling a gap in r²SCAN is usually too narrow, so it needn't be nearer the real one than the gap without."], "values": {"r²SCAN_gap_without_the_coupling_eV": 3.11, "r²SCAN_gap_with_the_coupling_eV": 2.61, "valence_top_at": "L", "conduction_bottom_at": "Γ", "valence_spin_splitting_meV": 0, "valence_spin_splitting_coefficient_α_eV_Å": 0, "conduction_spin_splitting_meV": 0, "conduction_spin_splitting_coefficient_α_eV_Å": 0}, "structure": {"cell": {"a": 5.971, "c": 7.891}, "sites": [["Tl", "1a", 0, 0, 0], ["Tl", "2d", "1/3", "2/3", 0.2774], ["Bi", "1b", 0, 0, 0.5], ["As", "2d", "1/3", "2/3", 0.7561], ["O", "2d", "1/3", "2/3", 0.9664], ["O", "6i", 0.1781, 0.8219, 0.6823]], "relaxed_in": "r²SCAN", "starting_structure": "a calculated one from the Alexandria database"}, "ground_state": {"method": "r²SCAN", "program": "dft", "energy_above_hull_meV_per_atom": 58, "magnetic_order": "none"}, "notes_on_the_results": {"notes": ["Without the coupling, neither edge is a threefold level that lies clear of the other bands, so no split-off energy is given.", "The remaining notes are on the crystal's structure and ground state.", "Without spin–orbit coupling, a wide gap in r²SCAN of an oxide of Bi is typically within about 10% of the measured edge of absorption."]}, "run_times": {"this_property": ["r²SCAN+SOC single point with band energies (14 atoms, 36 k-points, with a search for the band edges over many further k-points): 14 s on 16 vCPUs (Intel Xeon)."]}}